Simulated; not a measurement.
{"material": "amorphous Si₅₁Ca₂₂B₁₄Al₁₃ oxide", "nominal_atomic_percent": {"Al": 4.91, "B": 5.29, "Ca": 8.32, "O": 62.19, "Si": 19.28}, "how_its_cells_were_made": "The learned potential PET-MAD-S 1.6 cooled 6 melts of about 98 atoms (starting temperature 4000 to 4500 K) at 110 to 120 K/ps, with its pressure corrected to DFT's, to 45% of their starting temperature, and then to 300 K in a few ps. VASP, in r²SCAN+rVV10 without spin, then relaxed each glass's atoms and volume at 0 K. Springs kept the hot anions from pairing. So fast a quench leaves more disorder than a real glass has, and the composition may really crystallise or unmix.", "cell": "Number 5 of 6. One cell's values scatter about the glass's.", "atoms_in_the_cell": {"Al": 5, "B": 5, "Ca": 8, "O": 61, "Si": 19}, "structure": {"method": "A learned potential's quench, last relaxed in r²SCAN+rVV10 by our DFT code.", "cubic_cell_side_angstrom": 11.343, "positions_angstrom": {"Al": [[2.07, 3.02, 7.1], [5.26, 4.42, 11.07], [8.75, 8.89, 1.02], [6.66, 8.34, 8.51], [3.24, 7.11, 6.62]], "B": [[4.75, 6.67, 9.88], [11.01, 7.94, 2.46], [1.82, 9.05, 1.91], [10.94, 3.15, 6.57], [1.29, 5.09, 5.89]], "Ca": [[2.45, 6.42, 3.26], [5.71, 7.93, 0.76], [0.31, 5.96, 8.43], [8.93, 7.91, 6.22], [3.72, 2.91, 3.95], [5.24, 3.99, 7.98], [8.15, 3.96, 5.11], [10.05, 0.68, 7.15]], "O": [[2.38, 6.0, 0.93], [3.59, 10.98, 7.22], [8.92, 9.86, 10.93], [3.02, 0.24, 0.39], [2.35, 10.15, 2.46], [6.77, 0.35, 3.16], [9.65, 2.8, 6.4], [5.75, 9.29, 4.02], [10.59, 10.12, 8.78], [7.27, 9.4, 1.86], [6.07, 2.88, 3.84], [8.87, 4.91, 10.81], [10.22, 8.86, 1.92], [6.51, 0.58, 10.43], [0.54, 2.13, 6.83], [5.89, 1.01, 7.86], [3.88, 7.41, 10.66], [8.39, 8.59, 8.66], [2.39, 10.32, 9.46], [10.07, 9.95, 6.27], [5.94, 7.27, 9.65], [3.73, 2.3, 7.05], [1.25, 6.96, 10.05], [3.63, 7.7, 4.98], [1.81, 6.14, 6.73], [0.75, 5.71, 4.66], [1.02, 8.22, 2.71], [9.35, 6.01, 5.08], [8.27, 11.22, 8.64], [10.6, 6.67, 2.81], [4.9, 10.33, 1.73], [3.33, 8.38, 7.79], [2.38, 4.21, 2.69], [3.79, 1.15, 9.39], [0.07, 4.46, 6.61], [10.84, 3.36, 9.84], [10.29, 4.14, 3.57], [8.2, 7.26, 0.64], [8.36, 4.86, 2.0], [6.67, 2.17, 1.2], [2.28, 4.05, 5.68], [6.38, 5.52, 0.47], [4.59, 6.0, 6.91], [1.52, 3.64, 0.1], [4.56, 5.33, 9.71], [1.24, 9.84, 7.14], [10.82, 7.74, 7.44], [4.04, 3.85, 0.74], [8.5, 2.29, 10.55], [3.68, 1.06, 2.88], [1.87, 3.64, 8.75], [6.81, 4.89, 6.59], [1.28, 1.37, 10.06], [10.13, 3.17, 1.04], [6.08, 3.18, 10.16], [5.97, 9.9, 8.81], [2.13, 8.61, 0.67], [6.02, 6.68, 4.68], [6.73, 7.59, 6.94], [4.54, 7.38, 2.58], [8.47, 2.42, 3.05]], "Si": [[11.07, 9.31, 7.38], [4.23, 0.97, 7.84], [3.49, 11.2, 1.9], [6.05, 6.27, 6.27], [6.93, 2.04, 10.96], [6.64, 11.33, 8.93], [2.57, 4.35, 1.12], [2.6, 0.4, 10.21], [6.88, 1.95, 2.83], [7.98, 5.68, 0.63], [6.2, 10.24, 2.74], [10.57, 5.68, 4.1], [9.07, 9.88, 9.35], [9.35, 3.62, 2.37], [9.59, 3.44, 10.87], [1.12, 2.99, 10.03], [4.99, 7.82, 4.05], [2.66, 9.82, 7.92], [2.3, 7.22, 11.16]]}}, "density": {"method": "The volume that VASP's r²SCAN+rVV10 gave after the learned potential's quench.", "known_error": "It was 4% from the measured density (root mean square) in 45 oxide glasses and dense films.", "g_per_cm3": 2.3}, "thermal_conductivity": {"method": "Calculated by the harmonic theory of Allen and Feldman, in r²SCAN+rVV10 without spin, by our plane-wave PAW DFT code. That relaxed the cell's atoms again at its volume, to 0.003 eV/Å, and found its force constants by perturbation theory, at 500 eV and Γ. They were interpolated to 4×4×4 wavevectors, with the long-ranged forces of the Born charges. A mode's diffusivity sums its couplings to the others by the heat flux, and we gave that sum's delta function a Gaussian's standard deviation of 1.5 meV, which is four spacings of the lower half of the modes. The modes have Bose–Einstein statistics, and the structure is frozen at every temperature. Anharmonicity, the long free paths of sound waves, any electrons' heat and a film's interfaces are left out.", "known_error": "It usually reads low, and it failed its check on films. For about 55 bulk oxide glasses at room temperature, it gave a median 0.8 of the measured value, and 0.65 to 1.1 for eight in ten. About a quarter of those were measured as diffusivities, which we multiplied by our own heat capacities. For 19 oxide and nitride films the median was 0.8 too, but that range was 0.5 to 1.6, and it predicted the changes between one laboratory's films no better than assuming none. In–Zn and In–Ga–Zn oxides read 0.45 to 0.75, and no oxide of Hf or Zr could be checked. Other temperatures are nearly unchecked, and the cold values can be much lower still, as Si₃N₄'s was at 100 K.", "at_300_k_w_per_m_k": 0.671, "along_x_y_and_z_at_300_k_w_per_m_k": [0.732, 0.749, 0.533], "by_temperature_w_per_m_k": {"100 K": 0.347, "150 K": 0.473, "200 K": 0.56, "250 K": 0.623, "300 K": 0.671, "400 K": 0.737, "500 K": 0.779, "600 K": 0.806}}, "dielectric_response": {"method": "Perturbation theory in r²SCAN+rVV10 by our DFT code, on a shifted 2×2×2 mesh, with the ions' part from the harmonic modes at Γ. One soft mode can dominate that part in a cell.", "known_error": "These weren't themselves checked against measurements. In 356 oxide cells both constants were a median 2% above those of a method in VASP, whose static constant erred by about 25% against measured oxides. That one was 1.6 to 1.8 times too high for five of nine films with much La or Zr, and only 0.4 to 0.6 of the four highest measured constants, those of Nb₂O₅, SrTa₂O₆, LaLuO₃ and a bismuth borate.", "electronic_dielectric_constant": 2.28, "static_dielectric_constant": 5.15, "mean_born_charges_e": {"Al": 2.62, "B": 2.15, "Ca": 2.3, "O": -1.65, "Si": 3.07}}, "run_times": ["r²SCAN+rVV10 relaxation, perturbation theory with a field and Allen–Feldman sums in our DFT code (98 atoms): 499 s on 16 vCPUs (AMD EPYC)."]}